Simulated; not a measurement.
{"formula": "LaCuZn2Ga", "space_group": "Imm2", "property": "electric field gradients and quadrupole couplings", "method": {"name": "r²SCAN", "program": "dft", "known_error": "In our tests on 74 crystals, 83 quadrupole couplings of various elements lay typically 10% from the measured ones, and within 25% four times in five, though small ones can be far off."}, "notes": ["The gradients are for atoms at rest. Vzz is the tensor's principal value of largest size. A coupling is the size of eQVzz/h, for the isotope's tabulated quadrupole moment Q (Stone, IAEA, INDC(NDS)-0833, 2021). A site's number counts its element's sites in the structure's order."], "caution": "Some of these results are doubtful; see the notes after them.", "values": {"sites": {"La": {"Vzz_1e21_V_per_m2": 7.0, "asymmetry": 0.18, "isotope": "139La", "quadrupole_coupling_size_MHz": 34.9, "highest_NQR_line_MHz": 7.44}, "Cu": {"Vzz_1e21_V_per_m2": 1.38, "asymmetry": 0.35, "Vzz_axis": "along a", "isotope": "63Cu", "quadrupole_coupling_size_MHz": 7.32, "highest_NQR_line_MHz": 3.74}, "Zn1": {"Vzz_1e21_V_per_m2": 0.84, "asymmetry": 0.39, "isotope": "67Zn", "quadrupole_coupling_size_MHz": 2.48, "highest_NQR_line_MHz": 0.724}, "Zn2": {"Vzz_1e21_V_per_m2": -1.91, "asymmetry": 0.77, "isotope": "67Zn", "quadrupole_coupling_size_MHz": 5.63, "highest_NQR_line_MHz": 1.55}, "Ga": {"Vzz_1e21_V_per_m2": -4.3, "asymmetry": 0.64, "isotope": "69Ga", "quadrupole_coupling_size_MHz": 17.8, "highest_NQR_line_MHz": 9.46}}}, "structure": {"cell": {"a": 4.269, "b": 4.268, "c": 10.356}, "sites": [["La", "2a", 0, 0, 0], ["Cu", "2a", 0, 0, 0.377], ["Zn", "2a", 0, 0, 0.6141], ["Zn", "2b", 0, 0.5, 0.7526], ["Ga", "2b", 0, 0.5, 0.2546]], "relaxed_in": "r²SCAN", "starting_structure": "a calculated one from the Alexandria database"}, "ground_state": {"method": "r²SCAN", "program": "dft", "energy_above_hull_meV_per_atom": 55, "magnetic_order": "none"}, "notes_on_the_results": {"notes": ["By Löwdin's projections, Cu's d orbitals hold 9.72 electrons, and dxy + dx²−y² − (dxz + dyz)/2 − dz² is −0.01, with z along the axis of Vzz. These counts move charge from anions to cations, so they compare only between sites with like neighbours, and to about 0.03 electron. A positive imbalance makes Vzz more positive, but uneven p orbitals, which aren't counted, often outweigh it.", "At La, Zn1, Zn2 and Ga, a coarser mesh of k-points may change the gradient by up to a quarter, or by 0.04 × 10²¹ V/m² where it is small."]}, "run_times": {"this_property": ["r²SCAN single point with electric field gradients (5 atoms, 4,320 k-points): 34 s on 16 vCPUs (AMD EPYC).", "r²SCAN single point with electric field gradients (5 atoms, 1,944 k-points): 69 s on 4 vCPUs (AMD EPYC).", "r²SCAN single point (5 atoms, 960 k-points): 40 s on 4 vCPUs (AMD EPYC).", "Together these used 16 vCPU-minutes."]}}